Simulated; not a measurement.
{"formula": "KCuPdO2", "space_group": "Imma", "property": "refractive index and optical absorption", "method": {"name": "r²SCAN by independent particles, moved to HSE06's gap, without excitons, local fields, phonons or spin–orbit coupling", "program": "dft", "known_error": "In our tests on 54 crystals with direct gaps over 1.2 eV, it missed the refractive index measured below the gap by 3% on average, while Abbe numbers were about a quarter too high, and absorption near the edge was often only half the measured."}, "notes": ["If this gap lies between the filled and the empty d levels of Pd, excitations within that shell can absorb light far below it.", "The onsets share the error of HSE06's gap. We have no test on such crystals, and in our tests on nine compounds of Pd, Pt or Ir without moments, none an oxide, fluoride or chloride, HSE06 missed the measured gap by 0.3 eV on average, either way.", "Coordinates of k are in the reciprocal axes of the conventional cell.", "The remaining notes are on the crystal's structure and ground state.", "r²SCAN binds monovalent Cu in oxides too weakly against divalent Cu and the metal, by about 0.1 eV for each Cu atom in our test against measurement. So it makes Cu₂O unstable against CuO and Cu, though the real one is stable.", "r²SCAN puts Cu's and Ag's filled d levels too high, so such a compound's gap is typically 0.8 to 1.5 eV too narrow, and can close."], "values": {"refractive_index_at_long_wavelengths": 2.18, "electronic_permittivity": 4.77, "refractive_index_at_589_nm": 2.33, "refractive_index_at_589_nm_by_polarisation": {"along a": 2.35, "along b": 2.38, "along c": 2.26}, "birefringence_at_long_wavelengths": 0.087, "birefringence_at_589_nm": 0.121, "abbe_number": 9.3, "onset_of_direct_absorption_at_1_per_μm_eV": 3.22, "onset_above_band_gap_eV": 0.52, "onset_of_direct_absorption_at_10_per_μm_eV": 3.29, "direct_absorption_at_589_nm_per_μm": 0, "efficiency_of_an_ideal_solar_cell_0.5_μm_thick_by_direct_absorption_percent": 2.2}, "structure": {"cell": {"a": 5.801, "b": 6.427, "c": 9.004}, "sites": [["K", "4e", 0, 0.25, 0.6095], ["Cu", "4a", 0, 0, 0], ["Pd", "4c", 0.25, 0.25, 0.25], ["O", "8h", 0, 0.0385, 0.1975]], "relaxed_in": "r²SCAN", "starting_structure": "a calculated one, made by putting other elements into a structure from the Materials Project or the Crystallography Open Database and relaxing it with the learned potential PET-OMat"}, "ground_state": {"method": "r²SCAN", "program": "dft", "energy_above_hull_meV_per_atom": 35, "magnetic_order": "none"}, "notes_on_the_results": {"notes": ["Every transition is moved up by 1.29 eV, which makes the least direct gap 3.22 eV, as in HSE06. The band gap in HSE06 is 2.70 eV, and without phonons nothing is absorbed between the two.", "The transition across r²SCAN's least direct gap, at a point near k = (0.42, 0, 0.03), is weak: its Kane energy 2|p|²/m is 0.04 eV, as a mean over polarisations (0.11 along a, 0.00 along b and 0.00 along c). The first transition at that point whose mean Kane energy is 1 eV or more lies 1.94 eV higher. But absorption is strong just above that gap, so the transition across the least direct gap doesn't describe the edge.", "The polarisations' onsets lie close together: their spread, from where one reaches 1 per μm to where all do, is 0.02 eV.", "Up to 10 eV, the mean ε₂, smoothed by 0.1 eV, has 5 peaks, of which the lowest in energy and the most prominent are 4.5 at 3.5 eV, 4.5 at 4.1 eV, 5.3 at 5.7 eV and 4.8 at 6.5 eV.", "Sunlight (AM1.5G) offers 4.0 mA/cm² above the band gap of 2.70 eV, of which a film 500 nm thick on a mirror, with no reflection at its front, absorbs 1.0 by direct transitions. With only the radiative loss of a perfect absorber with that gap, a film's efficiency would be 2.2%. With so indirect a gap a real film also absorbs with a phonon's help, as silicon does, and could be far more efficient."]}, "run_times": {"this_property": ["HSE06 single point with band energies (10 atoms, 5×5×5 k-mesh, bands at 8 k-points): 37 s on 16 vCPUs (Intel Xeon).", "r²SCAN single point with independent-particle optics (10 atoms, 5×5×5 k-mesh, 103 bands, k·p interpolation between the k-points): 72 s on 4 vCPUs (Intel Xeon).", "r²SCAN single point with independent-particle optics (10 atoms, 5×5×5 k-mesh, 1 k-point for the optics, 26 empty bands): 23 s on 4 vCPUs (Intel Xeon).", "Together these used 16 vCPU-minutes."]}}